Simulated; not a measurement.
{"material": "amorphous Sr₀.₉Hf₀.₁O₁.₁ on Si", "family": "amorphous insulators on silicon, germanium and other cubic channels", "design": {"channel": "Si", "host": "Sr", "guest": "Hf", "share": 0.1, "nitrogen": 0}, "what": "one cell of amorphous Sr₀.₉Hf₀.₁O₁.₁", "formula": "Hf5Sr43O53", "method": "Quenched from the melt with the learned potential PET-MAD, which also gave the vibrations, and relaxed with its cell in r²SCAN (our DFT code). The gap with vibrations is from one snapshot, so its difference from the gap at rest is noisy. A gap is at Γ. It passes over one filled level for every 20 anions, and up to as many empty ones that are spread over fewer than ten atoms. Our DFT code is version 0.2.0, and VASP is version 6.6.1, in our patched build r10. PET-MAD gives forces in two ways, as the gradient of its energy and by a quicker direct prediction, which needn't agree with it. This cell was quenched with the gradient, and the glasses in the method's own check against measurements with the direct forces. The optical permittivity is from r²SCAN in VASP.", "check_against_measurements": {"summary": "This method failed its check, against internal photoemission from one group on 12 channels and photoemission from seven groups on silicon. Between channels, a change in the insulator's conduction edge over the channel's valence edge was 0.68 eV off (root mean square), where 0.5 was allowed and predicting no change gives 0.70. A change of insulator was 0.69 eV off for electrons, against 0.64, and 0.87 for holes, against 0.92. Without silica, both were about twice as far off as predicting no change. Against internal photoemission, the conduction edges of insulators other than silica lay 0.5 eV too low on silicon, on average, and 0.5 eV too high on germanium. Barriers for holes were 0.7 eV too high on average, and Al₂O₃'s and HfO₂'s on silicon 0.9 to 2.3 eV too high. Nine of the alloy channels weren't compared, SiGe among them. The channel's gap, which the barrier for electrons subtracts, is unchecked, as are the density, the permittivity and the bonds.", "properties": {}}, "caveats": ["By our own rule, a cell is partly crystallised if its cations' strongest Bragg peak is over half a perfect crystal's. Glassy ones have 0.15 to 0.4 of it, and some lie between.", "The hybrid's gaps of these glasses can miss those of real films by about 2 eV either way. Silica's is 9.9 eV against a measured 8.9 (Afanas'ev and Stesmans, 2000)."], "quench_ps": 14.1, "partly_crystallised": false, "density_g_cm3": 4.766, "optical_permittivity_zz": 3.324, "gap_ev": {"r2scan": 2.841, "hse06": 3.756, "dielectric_dependent_pbe0": 4.901, "dielectric_dependent_pbe0_with_vibrations": 4.674}, "cations": {"Hf": {"anions_around": 5.2, "median_bond_angstrom": 2.083}, "Sr": {"anions_around": 5.209, "median_bond_angstrom": 2.507}}, "largest_force_left_ev_angstrom": 0.033, "structure_from_learned_potential": {"lattice_angstrom": [[12.422, 0.0, 0.0], [0.0, 12.422, 0.0], [0.0, 0.0, 12.422]], "sites_fractional": [["O", 0.1675, 0.1125, 0.1316], ["Sr", 0.3057, 0.5447, 0.2993], ["Sr", 0.9607, 0.7677, 0.9651], ["Sr", 0.0553, 0.5234, 0.1531], ["Sr", 0.2034, 0.9136, 0.4084], ["O", 0.0555, 0.0103, 0.5533], ["O", 0.1353, 0.5368, 0.596], ["Sr", 0.3129, 0.4697, 0.0204], ["O", 0.5852, 0.8418, 0.6553], ["Sr", 0.7712, 0.54, 0.0565], ["Sr", 0.5328, 0.3662, 0.2942], ["O", 0.2025, 0.3507, 0.904], ["O", 0.4795, 0.3209, 0.8846], ["O", 0.3146, 0.9443, 0.2462], ["Sr", 0.0649, 0.4867, 0.8816], ["Sr", 0.2466, 0.7432, 0.9492], ["O", 0.637, 0.1563, 0.9842], ["O", 0.0283, 0.9532, 0.3348], ["Sr", 0.4729, 0.9195, 0.7847], ["O", 0.6076, 0.8729, 0.9151], ["O", 0.8949, 0.8989, 0.8345], ["Sr", 0.8995, 0.0201, 0.6825], ["O", 0.9538, 0.4031, 0.0218], ["Sr", 0.0266, 0.7869, 0.2129], ["O", 0.1325, 0.8745, 0.0589], ["O", 0.9036, 0.4972, 0.4473], ["Sr", 0.4892, 0.8949, 0.3258], ["O", 0.8387, 0.0066, 0.4897], ["O", 0.9028, 0.2228, 0.6191], ["O", 0.6543, 0.2845, 0.4278], ["Sr", 0.9681, 0.0552, 0.1735], ["Sr", 0.7598, 0.8165, 0.2106], ["Sr", 0.5153, 0.0363, 0.0661], ["O", 0.4759, 0.2068, 0.1886], ["Sr", 0.9642, 0.1452, 0.4326], ["O", 0.11, 0.7356, 0.809], ["O", 0.3415, 0.7887, 0.6938], ["Sr", 0.2695, 0.6163, 0.7246], ["O", 0.2125, 0.3874, 0.1737], ["Sr", 0.5093, 0.4953, 0.7988], ["Sr", 0.8151, 0.2659, 0.0685], ["O", 0.6769, 0.6067, 0.8897], ["O", 0.1616, 0.591, 0.0105], ["O", 0.3915, 0.6124, 0.9029], ["Sr", 0.482, 0.7008, 0.5717], ["Hf", 0.6152, 0.2202, 0.8264], ["O", 0.8887, 0.9082, 0.0861], ["Sr", 0.2928, 0.2422, 0.2664], ["Sr", 0.5482, 0.7057, 0.991], ["Sr", 0.4462, 0.1249, 0.5728], ["O", 0.3415, 0.9752, 0.9858], ["Sr", 0.7187, 0.1849, 0.5788], ["Sr", 0.177, 0.8798, 0.6779], ["O", 0.5645, 0.0357, 0.4485], ["Sr", 0.5595, 0.3246, 0.0547], ["O", 0.7466, 0.127, 0.7759], ["O", 0.4297, 0.6931, 0.36], ["Sr", 0.7691, 0.6405, 0.4736], ["Sr", 0.7946, 0.3812, 0.3348], ["O", 0.8994, 0.768, 0.3673], ["O", 0.7028, 0.3888, 0.1659], ["O", 0.1421, 0.6463, 0.2786], ["O", 0.6447, 0.6747, 0.1529], ["Sr", 0.0475, 0.0021, 0.9148], ["Sr", 0.2718, 0.3914, 0.5574], ["O", 0.8573, 0.8014, 0.5922], ["O", 0.9482, 0.1466, 0.9774], ["Hf", 0.5618, 0.6323, 0.2849], ["O", 0.499, 0.1165, 0.7634], ["Sr", 0.3244, 0.2113, 0.8369], ["Hf", 0.1716, 0.1277, 0.6054], ["Sr", 0.9932, 0.3927, 0.5811], ["Hf", 0.2439, 0.9769, 0.1098], ["Sr", 0.6825, 0.8972, 0.5071], ["Sr", 0.761, 0.9942, 0.9457], ["O", 0.3704, 0.3721, 0.3963], ["O", 0.0831, 0.7932, 0.5245], ["O", 0.2806, 0.025, 0.5454], ["Sr", 0.5643, 0.4337, 0.5401], ["Sr", 0.0533, 0.6213, 0.4353], ["O", 0.6202, 0.9587, 0.203], ["O", 0.4651, 0.5272, 0.1911], ["Sr", 0.8897, 0.2586, 0.8187], ["O", 0.6402, 0.7593, 0.3713], ["O", 0.6535, 0.5898, 0.6304], ["O", 0.6256, 0.3205, 0.6897], ["O", 0.725, 0.3367, 0.8966], ["Hf", 0.9503, 0.8786, 0.4713], ["Sr", 0.7153, 0.7644, 0.7631], ["O", 0.4081, 0.5179, 0.6342], ["O", 0.8607, 0.193, 0.2622], ["O", 0.1221, 0.2446, 0.5043], ["Sr", 0.1015, 0.275, 0.0453], ["O", 0.9335, 0.4895, 0.7417], ["O", 0.295, 0.225, 0.6514], ["Sr", 0.9916, 0.6715, 0.675], ["Sr", 0.6575, 0.1241, 0.301], ["Sr", 0.7488, 0.4769, 0.76], ["O", 0.1336, 0.0748, 0.7574], ["O", 0.6339, 0.5237, 0.375], ["O", 0.9128, 0.6574, 0.1132]]}, "structure_after_r2scan": {"lattice_angstrom": [[12.433, 0.093, -0.251], [0.093, 12.219, -0.544], [-0.251, -0.544, 12.662]], "sites_fractional": [["O", 0.182, 0.1148, 0.12], ["Sr", 0.3018, 0.5345, 0.2961], ["Sr", 0.9503, 0.7381, 0.9661], ["Sr", 0.0423, 0.5186, 0.1431], ["Sr", 0.2199, 0.8862, 0.4015], ["O", 0.0319, 0.0331, 0.5739], ["O", 0.1248, 0.5504, 0.618], ["Sr", 0.2986, 0.4756, 0.0154], ["O", 0.6084, 0.8261, 0.6485], ["Sr", 0.7557, 0.5247, 0.0402], ["Sr", 0.5327, 0.3451, 0.3017], ["O", 0.1961, 0.3514, 0.9014], ["O", 0.4786, 0.3188, 0.8885], ["O", 0.314, 0.9573, 0.2636], ["Sr", 0.0506, 0.4797, 0.8644], ["Sr", 0.2416, 0.7458, 0.9639], ["O", 0.6447, 0.1523, 0.9776], ["O", 0.0395, 0.9566, 0.341], ["Sr", 0.4952, 0.9126, 0.7718], ["O", 0.6201, 0.865, 0.9094], ["O", 0.9053, 0.8795, 0.8284], ["Sr", 0.8806, 0.9977, 0.6907], ["O", 0.9498, 0.3859, 0.9997], ["Sr", 0.0215, 0.7827, 0.2128], ["O", 0.1297, 0.8797, 0.0783], ["O", 0.9061, 0.5032, 0.4437], ["Sr", 0.4958, 0.8953, 0.3143], ["O", 0.8329, 0.0218, 0.4676], ["O", 0.8767, 0.3204, 0.6814], ["O", 0.673, 0.2807, 0.4275], ["Sr", 0.9821, 0.0424, 0.1564], ["Sr", 0.7583, 0.7975, 0.2066], ["Sr", 0.5267, 0.0367, 0.064], ["O", 0.4611, 0.2067, 0.1668], ["Sr", 0.9772, 0.1393, 0.4142], ["O", 0.1435, 0.7945, 0.8115], ["O", 0.3632, 0.7923, 0.6643], ["Sr", 0.2805, 0.6363, 0.7217], ["O", 0.204, 0.3918, 0.1619], ["Sr", 0.5032, 0.4828, 0.8001], ["Sr", 0.8072, 0.2501, 0.0733], ["O", 0.6492, 0.5951, 0.8865], ["O", 0.1275, 0.6005, 0.0004], ["O", 0.3762, 0.6117, 0.9021], ["Sr", 0.4921, 0.6926, 0.5565], ["Hf", 0.6109, 0.2172, 0.8286], ["O", 0.88, 0.8927, 0.091], ["Sr", 0.2913, 0.2417, 0.2468], ["Sr", 0.5371, 0.7186, 0.9874], ["Sr", 0.4453, 0.1272, 0.5776], ["O", 0.358, 0.9228, 0.0169], ["Sr", 0.7373, 0.2074, 0.5903], ["Sr", 0.2048, 0.8955, 0.6678], ["O", 0.5633, 0.0328, 0.4513], ["Sr", 0.5458, 0.3366, 0.0621], ["O", 0.7432, 0.123, 0.7642], ["O", 0.4249, 0.6938, 0.3443], ["Sr", 0.7677, 0.6427, 0.4746], ["Sr", 0.7946, 0.3817, 0.3308], ["O", 0.9051, 0.7694, 0.3647], ["O", 0.705, 0.3866, 0.164], ["O", 0.1379, 0.6451, 0.2845], ["O", 0.6244, 0.662, 0.1468], ["Sr", 0.0702, 0.9757, 0.8991], ["Sr", 0.2703, 0.3949, 0.5547], ["O", 0.8668, 0.8247, 0.5821], ["O", 0.9492, 0.1182, 0.98], ["Hf", 0.5554, 0.6202, 0.2776], ["O", 0.4918, 0.1087, 0.7652], ["Sr", 0.3219, 0.2123, 0.8306], ["Hf", 0.1653, 0.1367, 0.6124], ["Sr", 0.9915, 0.4104, 0.5794], ["Hf", 0.254, 0.9722, 0.1229], ["Sr", 0.6855, 0.8983, 0.5086], ["Sr", 0.7744, 0.9807, 0.9491], ["O", 0.3662, 0.3685, 0.3934], ["O", 0.0905, 0.8101, 0.5219], ["O", 0.2657, 0.0297, 0.5408], ["Sr", 0.5685, 0.4298, 0.5418], ["Sr", 0.0512, 0.6295, 0.4409], ["O", 0.6253, 0.9562, 0.2014], ["O", 0.4603, 0.4988, 0.1913], ["Sr", 0.8843, 0.248, 0.847], ["O", 0.64, 0.7537, 0.3666], ["O", 0.6726, 0.5763, 0.6261], ["O", 0.6029, 0.3089, 0.6899], ["O", 0.7181, 0.3396, 0.8992], ["Hf", 0.9564, 0.8915, 0.4671], ["Sr", 0.719, 0.7343, 0.7713], ["O", 0.4113, 0.5221, 0.6283], ["O", 0.8711, 0.1887, 0.2547], ["O", 0.1035, 0.2544, 0.5212], ["Sr", 0.1034, 0.2647, 0.0281], ["O", 0.905, 0.606, 0.8066], ["O", 0.2931, 0.238, 0.6501], ["Sr", 0.9943, 0.724, 0.6988], ["Sr", 0.6986, 0.0976, 0.3276], ["Sr", 0.7605, 0.4708, 0.7609], ["O", 0.1615, 0.0853, 0.7638], ["O", 0.6245, 0.5198, 0.3769], ["O", 0.895, 0.6484, 0.1162]]}, "run_times": ["r²SCAN and HSE06 on the channel's crystal in our DFT code (8 atoms): 26 s on 16 vCPUs (Intel Xeon).", "melt and quench of the insulator on the channel with PET-MAD, 10 runs (213 atoms): 531 to 1,423 s each on 16 vCPUs (AMD EPYC, Intel Xeon).", "r²SCAN relaxation of the stack in our DFT code, 10 runs (213 atoms): 207 to 408 s each on 16 vCPUs (AMD EPYC, Intel Xeon).", "melt, quench and vibrations of the glass with PET-MAD, on its energy's gradient, 6 runs (101 atoms): 2,494 to 2,676 s each on 4 vCPUs (AMD EPYC).", "r²SCAN relaxation of the glass in our DFT code, 6 runs (101 atoms): 129 to 634 s each on 16 vCPUs (AMD EPYC, Intel Xeon).", "levels of the glass in our DFT code, once with HSE06 and twice with dielectric-dependent PBE0, 6 runs (101 atoms): 382 to 730 s each on 16 vCPUs (AMD EPYC, Intel Xeon)."]}